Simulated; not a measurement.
{"formula": "La3HfN4", "space_group": "Cmmm", "property": "electric field gradients and quadrupole couplings", "method": {"name": "r²SCAN", "program": "dft", "known_error": "In our tests on 74 crystals, 83 quadrupole couplings of various elements lay typically 10% from the measured ones, and within 25% four times in five, though small ones can be far off."}, "notes": ["The gradients are for atoms at rest. Vzz is the tensor's principal value of largest size. A coupling is the size of eQVzz/h, for the isotope's tabulated quadrupole moment Q (Stone, IAEA, INDC(NDS)-0833, 2021). A site's number counts its element's sites in the structure's order.", "Spin–orbit coupling is left out, which can move the gradients at and beside Hf. In our tests it moved some heavy elements' by next to nothing, and Bi's in Bi₂Se₃ by over half."], "caution": "Some of these results are doubtful; see the notes after them.", "structure": {"cell": {"a": 7.225, "b": 10.203, "c": 3.551}, "sites": [["La", "2a", 0, 0, 0], ["La", "4f", 0.25, 0.25, 0.5], ["Hf", "2b", 0.5, 0, 0], ["N", "4h", 0.2797, 0, 0.5], ["N", "4i", 0, 0.2785, 0]], "relaxed_in": "r²SCAN", "starting_structure": "a guess, made by putting other elements into a known structure and scaling its cell"}, "values": {"sites": {"La1": {"Vzz_1e21_V_per_m2": -11.3, "asymmetry": 0.65, "isotope": "139La", "quadrupole_coupling_size_MHz": 56.2, "highest_NQR_line_MHz": 11.5}, "La2": {"Vzz_1e21_V_per_m2": -16.8, "asymmetry": 0.73, "isotope": "139La", "quadrupole_coupling_size_MHz": 83.5, "highest_NQR_line_MHz": 16.9}, "Hf": {"Vzz_1e21_V_per_m2": -19.9, "asymmetry": 0.41, "isotope": "177Hf", "quadrupole_coupling_size_MHz": 1619, "highest_NQR_line_MHz": 341}, "N1": {"Vzz_1e21_V_per_m2": -2.18, "asymmetry": 0.34, "Vzz_axis": "along b (towards a neighbouring La)", "isotope": "14N", "quadrupole_coupling_size_MHz": 1.08, "highest_NQR_line_MHz": 0.901}, "N2": {"Vzz_1e21_V_per_m2": 2.04, "asymmetry": 0.38, "Vzz_axis": "along b (towards a neighbouring Hf)", "isotope": "14N", "quadrupole_coupling_size_MHz": 1.01, "highest_NQR_line_MHz": 0.853}}}, "ground_state": {"method": "r²SCAN", "program": "dft", "energy_above_hull_meV_per_atom": 80, "magnetic_order": "none"}, "notes_on_the_results": {"notes": ["By Löwdin's projections, N1's p orbital along the axis of Vzz holds 1.41 electrons, and the two across it 1.38 each on average; N2's p orbital along the axis of Vzz holds 1.37 electrons, and the two across it 1.40 each on average. These counts move charge from anions to cations, so they compare only between sites with like neighbours, and to about 0.03 electron. In our tests an imbalance of under 0.2 electron followed the gradient poorly.", "At La1, La2 and Hf, a coarser mesh of k-points may change the gradient by up to a quarter, or by 0.04 × 10²¹ V/m² where it is small."]}, "run_times": {"this_property": ["r²SCAN single point with electric field gradients, 2 runs (8 atoms): 11 s (1,500 k-points) and 17 s (3,072 k-points) on 16 vCPUs (Intel Xeon).", "r²SCAN single point (8 atoms, 704 k-points): 19 s on 4 vCPUs (AMD EPYC).", "Together these used 8.7 vCPU-minutes."]}}